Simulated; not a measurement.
{"material": "amorphous SiO₂/largely crystalline HfO₂ with an oxide layer of 50% Ge and 50% Li, at 3.6×10¹⁴ cations/cm²", "family": "thinner and thicker dipole layers between amorphous silica and largely crystalline hafnia", "design": {"dopant": "Li", "codopant": "Ge", "share": 50, "cations": 4}, "added_cations_1e14_per_cm2": {"Ge": 1.81, "Li": 1.81}, "method": "Learned potentials made this structure. NEP89 quenched the two films, and PET-MAD relaxed them, and then, with every mass set to 25 u, melted the middle of the stack at 5000 K, held it at 3200 K for 4.5 ps, cooled it to 1400 K in 9 ps and then to 100 K, and relaxed it. r²SCAN at 500 eV (PAW, Γ point, dipole correction) then relaxed it for up to 12 steps, towards 0.12 eV/Å. Atoms tagged 0 stayed where the potentials put them, and those tagged 2 moved as one body. The undoped stacks' and crystalline oxides' values were calculated beforehand in the DFT code, with the same PAW files. A threshold shift is the vacuum step of a blank, which is the same stack with a layer of HfO₂, less this stack's. The blank's layer has as many cations as this one. What HSE06 adds to the blank is taken from a blank with eight. No cell was tested for whether bonds still join the silica to the hafnia.", "check_against_measurements": "At this dose the method failed its check. With La, Al and Y, mean shifts from the blank were 0.165 V off, where predicting no shift gives 0.166, though the three came out in the measured order. From the stack with no layer, which wasn't the check's zero, they were 0.05 V off. The measured values were interpolated or scaled from other doses, and the other elements and quantities are unchecked at this one. No measured shift was compared for Ge. No measured shift was compared for Li.", "limits": "There is no silicon channel, gate metal or fixed charge, and the layer was put at the interface by hand. The potentials have no explicit long-range electrostatics. PET-MAD's energies favour large dipoles more than r²SCAN's do, so it probably exaggerates differences between layers. The slab's free faces can set its gap. The melt's height is fixed by an assumed volume for each oxide, which the added thickness mostly repeats.", "note": "This is one small glass. Its step scatters from glass to glass by 0.6 to 1.2 V, depending on the layer, so only the mean of many is a prediction. A state's shares are as the DFT code divides it among the atoms, and another division would give other shares.", "zero_of_the_shifts": "The blank only adds HfO₂ to HfO₂, which should shift nothing, yet its vacuum step lies 0.21 ± 0.05 V from that of the stack with no layer, for an unknown cause. So the zero of these shifts is unsure by about that much, and those from the blank were mostly more negative than the measured ones.", "threshold_shift_of_all_cells_V": {"mean": -0.476, "standard_error": 0.076, "cells": 126, "mean_from_the_stack_with_no_layer": -0.257}, "r2SCAN": {"vacuum_step_hafnia_less_silica_eV": -0.542, "slab_gap_eV": 4.53, "highest_filled_state_shares": {"O": 0.95, "Si": 0.0, "Hf": 0.05, "Li": 0.0, "Ge": 0.0}, "lowest_empty_state_shares": {"O": 0.64, "Si": 0.14, "Hf": 0.13, "Li": 0.02, "Ge": 0.08}, "threshold_shift_V": -1.126, "largest_force_left_eV_per_angstrom": 0.117, "dopants": {"Ge": {"effective_coordination_number": 3.98, "oxygen_bond_angstrom": 1.746, "share_of_its_oxygens_on_Si": 0.43, "share_of_its_oxygens_on_Hf": 0.43}, "Li": {"effective_coordination_number": 2.64, "oxygen_bond_angstrom": 1.967, "share_of_its_oxygens_on_Si": 0.67, "share_of_its_oxygens_on_Hf": 0.67}}, "Si_O_Si_bridges": 44, "oxygens_on_one_Si": 8, "O_O_bonds": 0}, "structure_from_the_learned_potentials": {"cell_angstrom": [10.5, 10.5, 28.0], "elements": "O O O Si O O Si O O Si Si Si O O Si Si O Si O Si O Si Si Si O O Si O Si O O O Si Si O O Si O O Si O O Si O O O O O O O O O O Si O Si Si O O Si O O O O O O O O Si O O O O O O O Hf Hf Hf Hf Hf Hf O Hf O Hf O O O O Hf O Hf O O O Hf O O Hf O O O O O O Hf Hf O O O O Hf Hf O O O O O O O O O O Hf O O O O O Hf Hf Hf Hf O Hf O Hf O O O O O Hf Li Li O O O O O Ge Ge", "tags": "100100001000001110111101111100100010100001000010111100110001100001110101211222212111111212221122221122111111212121212111212221212211222212121221111111111", "positions_angstrom": [[9.921, 5.633, 11.889], [1.394, 6.51, 7.699], [8.62, 4.161, 5.442], [0.56, 6.606, 11.218], [8.257, 10.079, 8.981], [5.277, 7.773, 5.913], [3.845, 8.242, 6.481], [9.301, 0.424, 6.88], [4.944, 8.394, 10.444], [4.896, 7.31, 9.192], [1.675, 0.043, 9.067], [8.517, 4.153, 8.57], [9.757, 8.275, 7.613], [2.667, 0.768, 8.03], [8.447, 10.027, 10.592], [7.077, 2.284, 11.31], [5.744, 2.293, 12.257], [6.628, 7.547, 6.767], [4.339, 5.95, 9.902], [2.926, 0.279, 13.393], [4.067, 2.161, 10.22], [8.234, 0.776, 15.577], [4.367, 3.67, 6.484], [4.609, 8.328, 12.042], [9.954, 10.132, 11.165], [7.327, 5.966, 12.102], [8.469, 4.979, 11.488], [0.93, 8.048, 11.916], [2.022, 5.938, 6.316], [6.277, 7.185, 8.334], [7.915, 8.56, 11.021], [3.202, 4.806, 6.35], [3.911, 0.792, 7.02], [8.727, 9.536, 7.531], [6.546, 2.617, 9.8], [3.847, 7.892, 8.085], [0.898, 9.673, 11.694], [3.892, 2.138, 6.062], [4.679, 3.568, 8.074], [0.535, 7.675, 8.419], [0.061, 2.708, 6.61], [8.132, 3.411, 11.866], [7.195, 4.681, 6.112], [7.486, 8.92, 6.699], [1.434, 8.998, 8.663], [0.747, 5.16, 5.6], [9.767, 0.775, 15.18], [3.81, 9.864, 6.239], [10.48, 7.034, 9.782], [7.651, 0.761, 11.314], [6.855, 0.338, 14.959], [3.233, 1.738, 12.708], [7.202, 4.192, 7.65], [10.064, 4.243, 6.261], [5.992, 8.398, 12.904], [3.517, 5.672, 11.296], [5.148, 2.332, 9.002], [7.341, 6.294, 6.051], [0.371, 0.977, 8.866], [4.206, 2.62, 11.778], [1.985, 10.345, 10.647], [2.702, 7.331, 5.727], [9.688, 4.899, 7.712], [8.979, 2.593, 8.686], [5.714, 4.137, 5.634], [1.913, 5.724, 11.09], [3.909, 4.218, 11.888], [8.327, 4.999, 9.895], [9.943, 1.676, 7.734], [3.872, 6.911, 12.308], [5.21, 1.019, 8.015], [3.918, 9.66, 12.692], [10.008, 0.864, 22.558], [1.346, 9.613, 16.966], [10.053, 4.376, 18.871], [1.258, 3.257, 20.542], [3.011, 4.674, 21.024], [1.258, 2.012, 22.13], [8.264, 7.256, 22.134], [10.164, 5.693, 17.162], [6.51, 4.676, 21.023], [8.199, 3.176, 18.387], [3.006, 0.425, 14.962], [8.353, 8.355, 18.371], [1.33, 4.398, 16.945], [3.066, 0.432, 17.101], [4.595, 6.894, 16.867], [8.27, 8.506, 20.551], [6.656, 7.18, 18.325], [1.26, 5.785, 20.743], [10.011, 9.921, 21.036], [1.262, 8.506, 20.55], [1.252, 3.019, 18.399], [10.04, 9.653, 18.878], [10.014, 8.553, 22.513], [3.01, 8.555, 22.506], [8.26, 2.01, 22.128], [3.008, 3.307, 22.499], [4.769, 9.65, 16.944], [6.294, 5.634, 17.024], [10.009, 3.306, 22.504], [4.759, 0.536, 20.74], [9.93, 1.914, 18.457], [8.851, 7.471, 16.586], [6.536, 9.643, 18.866], [6.881, 6.142, 15.158], [4.77, 8.261, 18.407], [2.994, 5.7, 17.356], [4.762, 5.789, 20.735], [1.34, 1.659, 16.761], [6.507, 3.306, 22.494], [3.007, 4.393, 18.92], [3.008, 9.923, 21.033], [6.296, 0.495, 17.293], [3.015, 6.112, 22.552], [6.413, 4.411, 18.858], [8.262, 0.533, 20.744], [3.037, 7.1, 18.833], [9.846, 5.594, 15.108], [2.98, 1.868, 18.638], [3.009, 0.866, 22.555], [8.224, 4.756, 17.137], [1.257, 0.534, 20.745], [4.757, 3.263, 20.54], [6.509, 9.924, 21.032], [6.495, 1.897, 18.725], [6.511, 6.113, 22.551], [1.362, 10.386, 13.075], [8.265, 3.257, 20.542], [8.262, 5.786, 20.74], [10.316, 0.369, 17.236], [4.722, 3.028, 18.432], [4.758, 2.012, 22.124], [4.763, 7.259, 22.13], [10.01, 6.111, 22.556], [10.011, 4.672, 21.028], [8.312, 10.111, 16.923], [1.261, 7.258, 22.135], [4.731, 1.677, 16.864], [6.512, 8.555, 22.504], [3.05, 9.648, 18.855], [4.761, 8.511, 20.548], [6.507, 0.866, 22.553], [1.315, 8.225, 18.466], [5.89, 10.248, 13.611], [1.021, 1.404, 14.855], [4.652, 4.391, 16.898], [8.647, 7.913, 13.731], [10.014, 7.127, 18.712], [1.383, 6.891, 16.912], [7.848, 2.021, 16.57], [8.526, 6.691, 15.025], [7.519, 7.668, 12.454]]}, "structure_after_r2SCAN": {"cell_angstrom": [10.5, 10.5, 28.0], "elements": "O O O Si O O Si O O Si Si Si O O Si Si O Si O Si O Si Si Si O O Si O Si O O O Si Si O O Si O O Si O O Si O O O O O O O O O O Si O Si Si O O Si O O O O O O O O Si O O O O O O O Hf Hf Hf Hf Hf Hf O Hf O Hf O O O O Hf O Hf O O O Hf O O Hf O O O O O O Hf Hf O O O O Hf Hf O O O O O O O O O O Hf O O O O O Hf Hf Hf Hf O Hf O Hf O O O O O Hf Li Li O O O O O Ge Ge", "tags": "100100001000001110111101111100100010100001000010111100110001100001110101211222212111111212221122221122111111212121212111212221212211222212121221111111111", "positions_angstrom": [[9.908, 5.68, 11.887], [1.394, 6.51, 7.699], [8.62, 4.161, 5.442], [0.557, 6.643, 11.228], [8.257, 10.079, 8.981], [5.277, 7.773, 5.913], [3.845, 8.242, 6.481], [9.301, 0.424, 6.88], [5.02, 8.345, 10.455], [4.896, 7.31, 9.192], [1.675, 0.043, 9.067], [8.517, 4.153, 8.57], [9.757, 8.275, 7.613], [2.667, 0.768, 8.03], [8.448, 10.064, 10.608], [7.091, 2.338, 11.292], [5.771, 2.395, 12.233], [6.628, 7.547, 6.767], [4.303, 5.941, 9.856], [3.031, 0.204, 13.347], [4.08, 2.122, 10.218], [8.341, 0.531, 15.529], [4.367, 3.67, 6.484], [4.64, 8.258, 12.041], [9.959, 10.142, 11.193], [7.314, 6.022, 12.053], [8.461, 5.031, 11.469], [0.944, 8.077, 11.931], [2.022, 5.938, 6.316], [6.277, 7.185, 8.334], [7.864, 8.642, 11.096], [3.202, 4.806, 6.35], [3.911, 0.792, 7.02], [8.727, 9.536, 7.531], [6.547, 2.656, 9.775], [3.847, 7.892, 8.085], [0.911, 9.705, 11.725], [3.892, 2.138, 6.062], [4.679, 3.568, 8.074], [0.535, 7.675, 8.419], [0.061, 2.708, 6.61], [8.154, 3.462, 11.838], [7.195, 4.681, 6.112], [7.486, 8.92, 6.699], [1.434, 8.998, 8.663], [0.747, 5.16, 5.6], [9.865, 0.568, 15.092], [3.81, 9.864, 6.239], [10.474, 7.064, 9.787], [7.705, 0.846, 11.27], [6.928, 0.073, 15.002], [3.296, 1.695, 12.725], [7.202, 4.192, 7.65], [10.064, 4.243, 6.261], [5.942, 8.308, 13.023], [3.492, 5.645, 11.255], [5.148, 2.332, 9.002], [7.341, 6.294, 6.051], [0.371, 0.977, 8.866], [4.225, 2.605, 11.773], [1.97, 10.371, 10.646], [2.702, 7.331, 5.727], [9.688, 4.899, 7.712], [8.979, 2.593, 8.686], [5.714, 4.137, 5.634], [1.891, 5.748, 11.057], [3.834, 4.181, 11.84], [8.33, 5.029, 9.872], [9.943, 1.676, 7.734], [3.899, 6.839, 12.285], [5.21, 1.019, 8.015], [3.818, 9.544, 12.528], [10.206, 0.697, 22.491], [1.532, 9.456, 16.9], [10.247, 4.214, 18.794], [1.457, 3.09, 20.475], [3.209, 4.507, 20.957], [1.457, 1.844, 22.063], [8.462, 7.089, 22.066], [10.356, 5.54, 17.085], [6.709, 4.508, 20.956], [8.394, 3.014, 18.321], [3.342, 0.154, 14.897], [8.553, 8.192, 18.322], [1.519, 4.238, 16.861], [3.237, 0.277, 17.032], [4.788, 6.74, 16.796], [8.468, 8.338, 20.484], [6.853, 7.024, 18.244], [1.458, 5.618, 20.676], [10.209, 9.753, 20.969], [1.46, 8.339, 20.483], [1.431, 2.861, 18.318], [10.247, 9.496, 18.799], [10.212, 8.386, 22.446], [3.208, 8.387, 22.439], [8.458, 1.842, 22.061], [3.206, 3.14, 22.432], [4.99, 9.459, 16.815], [6.49, 5.474, 16.96], [10.207, 3.138, 22.437], [4.957, 0.369, 20.673], [10.124, 1.75, 18.362], [9.062, 7.325, 16.533], [6.704, 9.473, 18.816], [7.066, 6.029, 15.108], [4.962, 8.096, 18.338], [3.187, 5.547, 17.283], [4.96, 5.622, 20.668], [1.518, 1.492, 16.625], [6.706, 3.139, 22.427], [3.196, 4.235, 18.844], [3.206, 9.756, 20.966], [6.49, 0.353, 17.299], [3.213, 5.945, 22.485], [6.608, 4.263, 18.782], [8.46, 0.365, 20.677], [3.232, 6.94, 18.761], [10.033, 5.487, 15.018], [3.133, 1.711, 18.558], [3.208, 0.699, 22.488], [8.421, 4.576, 17.052], [1.456, 0.367, 20.678], [4.955, 3.095, 20.473], [6.708, 9.756, 20.965], [6.696, 1.761, 18.703], [6.71, 5.945, 22.484], [1.414, 10.427, 13.104], [8.464, 3.09, 20.475], [8.46, 5.618, 20.673], [10.492, 0.206, 17.139], [4.902, 2.883, 18.376], [4.956, 1.845, 22.057], [4.961, 7.091, 22.063], [10.209, 5.943, 22.489], [10.21, 4.505, 20.961], [8.494, 9.913, 16.891], [1.46, 7.09, 22.068], [4.916, 1.501, 16.854], [6.711, 8.387, 22.437], [3.276, 9.49, 18.761], [4.959, 8.344, 20.481], [6.706, 0.698, 22.486], [1.499, 8.065, 18.4], [5.427, 9.476, 14.854], [0.998, 1.392, 14.724], [4.851, 4.23, 16.834], [8.722, 7.866, 13.726], [10.206, 6.956, 18.651], [1.572, 6.738, 16.852], [8.014, 1.813, 16.517], [8.706, 6.582, 14.963], [7.505, 7.707, 12.512]]}, "run_times": ["melt and quench of 2 cells with the learned potential PET-MAD, 64 runs (153 atoms): 1,897 to 5,195 s each on 4 vCPUs (AMD EPYC, Intel Xeon).", "r²SCAN relaxation, 127 runs (153 atoms): 91 to 842 s each on 16 vCPUs (AMD EPYC, Intel Xeon).", "HSE06 single point, 4 runs (153 atoms): 380 to 517 s each on 16 vCPUs (AMD EPYC)."]}